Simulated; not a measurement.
{"formula": "Cd4TeSe3", "space_group": "R3m", "property": "infrared spectrum", "method": {"name": "r²SCAN+rVV10, from the harmonic vibrations at Γ and the Born charges, with the response to a field in r²SCAN", "program": "dft", "known_error": "In our tests of r²SCAN on 200 measured infrared and Raman lines of 41 crystals, half of the frequencies were within 1.6% and nine in ten within 7%, soft ones worst, but no intensity was compared with a measurement."}, "notes": ["By symmetry, the optical modes are 7A1 + 7E, seen in both Raman and infrared spectra.", "Only a few kinds of bond are examined in naming a mode's motion, so it may also stretch others.", "The lines are at their harmonic, transverse frequencies. Stability away from Γ wasn't calculated. Intensities are areas, averaged over directions and for a mole of the formula as it's written. A relative one has the largest as 100. Brackets give the direction of the field that is absorbed. Only the main shares of the kinetic energy are given.", "The remaining notes are on the crystal's structure and ground state.", "The ground state's two gaps alone don't show whether spin–orbit coupling has inverted the bands.", "With spin–orbit coupling a gap in r²SCAN+rVV10 is usually too narrow, unless the bands are inverted, so it needn't be nearer the real one than the gap without."], "caution": "Some of these results are doubtful; see the notes after them.", "structure": {"cell": {"a": 4.388, "c": 42.991}, "sites": [["Cd", "3a", 0, 0, 0], ["Cd", "3a", 0, 0, 0.2419], ["Cd", "3a", 0, 0, 0.4943], ["Cd", "3a", 0, 0, 0.747], ["Te", "3a", 0, 0, 0.3074], ["Se", "3a", 0, 0, 0.0612], ["Se", "3a", 0, 0, 0.5559], ["Se", "3a", 0, 0, 0.8085]], "relaxed_in": "r²SCAN+rVV10", "starting_structure": "a calculated one from the Alexandria database"}, "values": {"infrared_active_lines": 14, "strongest_line_cm-1": 162, "its_intensity_km_per_mol": 553, "total_intensity_km_per_mol": 1214, "highest_polar_longitudinal_frequency_cm-1": 201, "lines": [{"frequency_cm-1": 23, "symmetry": "E (⊥ c)", "relative_intensity": 0, "raman_active": true, "kinetic_energy": "Cd 56%, Te 28%, Se 16%"}, {"frequency_cm-1": 27, "symmetry": "E (⊥ c)", "relative_intensity": 0, "raman_active": true, "kinetic_energy": "Cd 62%, Se 33%"}, {"frequency_cm-1": 31, "symmetry": "E (⊥ c)", "relative_intensity": 0, "raman_active": true, "kinetic_energy": "Cd 65%, Se 33%"}, {"frequency_cm-1": 78, "symmetry": "A1 (∥ c)", "relative_intensity": 0, "raman_active": true, "kinetic_energy": "Cd 58%, Te 23%, Se 18%"}, {"frequency_cm-1": 83, "symmetry": "A1 (∥ c)", "relative_intensity": 0, "raman_active": true, "kinetic_energy": "Cd 66%, Se 33%"}, {"frequency_cm-1": 120, "symmetry": "A1 (∥ c)", "relative_intensity": 0, "raman_active": true, "kinetic_energy": "Cd 81%, Se 16%"}, {"frequency_cm-1": 153, "symmetry": "E (⊥ c)", "relative_intensity": 43, "raman_active": true, "kinetic_energy": "Cd 51%, Te 48%", "motion": "stretches Cd–Te"}, {"frequency_cm-1": 154, "symmetry": "A1 (∥ c)", "relative_intensity": 38, "raman_active": true, "kinetic_energy": "Te 47%, Cd 42%", "motion": "stretches Cd–Te"}, {"frequency_cm-1": 162, "symmetry": "E (⊥ c)", "relative_intensity": 100, "raman_active": true, "kinetic_energy": "Se 59%, Cd 40%", "motion": "stretches Cd–Se"}, {"frequency_cm-1": 165, "symmetry": "E (⊥ c)", "relative_intensity": 2, "raman_active": true, "kinetic_energy": "Se 63%, Cd 37%", "motion": "stretches Cd–Se"}, {"frequency_cm-1": 168, "symmetry": "E (⊥ c)", "relative_intensity": 2, "raman_active": true, "kinetic_energy": "Se 65%, Cd 35%", "motion": "stretches Cd–Se"}, {"frequency_cm-1": 175, "symmetry": "A1 (∥ c)", "relative_intensity": 34, "raman_active": true, "kinetic_energy": "Se 58%, Cd 33%", "motion": "stretches Cd–Se"}, {"frequency_cm-1": 191, "symmetry": "A1 (∥ c)", "relative_intensity": 0, "raman_active": true, "kinetic_energy": "Se 71%, Cd 28%", "motion": "stretches Cd–Se"}, {"frequency_cm-1": 198, "symmetry": "A1 (∥ c)", "relative_intensity": 0, "raman_active": true, "kinetic_energy": "Se 64%, Cd 36%", "motion": "stretches Cd–Se"}]}, "ground_state": {"method": "r²SCAN+rVV10", "program": "dft", "energy_above_hull_meV_per_atom": 14, "magnetic_order": "none"}, "notes_on_the_results": {"notes": ["The Born charges, as means over directions and each element's atoms, are 2.24 for Cd, −2.01 for Te and −2.32 for Se.", "Spin–orbit coupling more than halves the gap in r²SCAN+rVV10, so these values, which leave it out, may be far off.", "The remaining notes are on the crystal's structure and ground state.", "Another structure of this formula, one from the Materials Project in space group Pmm2, lies 6 meV per atom below the crystal.", "In r²SCAN+rVV10, a gap as narrow as this crystal's is often half the real one, or less."]}, "run_times": {"this_property": ["r²SCAN+rVV10 finite-difference Γ-point phonons with their ground state (8 atoms, 196 k-points): 91 s on 16 vCPUs (AMD EPYC).", "r²SCAN DFPT permittivity and Born charges with their ground state (8 atoms, 196 k-points, further k-points of its own for the field's response): 56 s on 16 vCPUs (AMD EPYC).", "Together these used 39 vCPU-minutes."]}}